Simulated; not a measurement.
{"formula": "Nb2Co3Ir3", "space_group": "Pm", "property": "magnetic ground state among collinear orders", "method": {"name": "r²SCAN", "program": "dft", "known_error": "On metals of V to Ni other than oxides and halides in our tests, it told rightly whether a magnet has a net moment or is an antiferromagnet in 82 of 96, made strong magnets' net moments 14% too large on average, and gave moments to 13 of 22 that have no magnetic order. Its competing phases and elements may have used any of our builds. Put on one zero, their energies agreed within 0.13 meV per atom in nine of ten, but about one magnetic run in fifty ended in another state."}, "notes": ["The moments are spins alone, and a site's is that within a sphere whose radius is about 0.4 of its atom's shortest bond.", "A label such as Nb2 counts that element's sites, in the structure's order.", "The values with spin–orbit coupling rest on a further run, with no atom moved and the spins started along c. All the others leave it out.", "r²SCAN puts the magnetic metals Cr, Fe and Co too low in energy beside many of their compounds, so one that has been made can seem unstable, most of all where that element is among its competing phases.", "Plain r²SCAN's moments in the antiferromagnetic metals that we tested were about right where the measured ones are large, but 1 to 2 μB too high where those are about 2 μB or less. Plain r²SCAN also gives moments, small or large, to many metals that have no magnetic order."], "caution": "Some of these results are doubtful; see the notes after them.", "values": {"magnetic_order": "antiferromagnetic", "kind_of_order_is_decided_in_this_method": true, "net_moment_μB_per_formula_unit": 0.0, "site_moments_μB": {"Nb2": [0.04, -0.04], "Co1": [1.55, -1.55], "Co2": [1.42, -1.42], "Co3": [1.36, -1.36], "Ir1": [0.04, -0.04], "Ir2": [0.05, -0.05], "Ir3": [0.08, -0.08]}, "with_spin_orbit": {"sizes_of_spin_moments_μB": {"Co": {"from": 1.36, "to": 1.54}}}, "without_it_on_the_same_k_points": {"sizes_of_spin_moments_μB": {"Co": {"from": 1.36, "to": 1.55}}}, "list_of_orders": [{"order": "the ground state's order (spins opposed in all of the Co1–Co3 pairs at 2.63 Å, all of the Co1–Co2 pairs at 2.64 Å, none at 2.75 Å and all of the Co2–Co3 pairs at 3.85 Å)", "energy_meV_per_magnetic_atom": -47}, {"order": "spins opposed in none of the Co1–Co3 pairs at 2.63 Å, all of the Co1–Co2 pairs at 2.64 Å, none at 2.75 Å and none of the Co2–Co3 pairs at 3.85 Å", "energy_meV_per_magnetic_atom": -44}, {"order": "spins opposed in all of the Co1–Co3 pairs at 2.63 Å, all of the Co1–Co2 pairs at 2.64 Å, none at 2.75 Å and none of the Co2–Co3 pairs at 3.85 Å", "energy_meV_per_magnetic_atom": -39}, {"order": "parallel spins", "energy_meV_per_magnetic_atom": 0}]}, "structure": {"cell": {"a": 5.387, "b": 4.343, "c": 5.401, "beta": 119.8}, "sites": [["Nb", "1a", 0, 0, 0], ["Nb", "1b", 0.3277, 0.5, 0.6626], ["Co", "1a", 0.5021, 0, 0.0049], ["Co", "1a", 0.9903, 0, 0.493], ["Co", "1b", 0.342, 0.5, 0.1708], ["Ir", "1a", 0.4929, 0, 0.4793], ["Ir", "1b", 0.8153, 0.5, 0.1628], ["Ir", "1b", 0.8351, 0.5, 0.6567]], "relaxed_in": "r²SCAN", "starting_structure": "a calculated one from the Open Quantum Materials Database"}, "ground_state": {"method": "r²SCAN", "program": "dft", "energy_above_hull_meV_per_atom": 14}, "notes_on_the_results": {"notes": ["By their coarse meshes of k-points, the list's energies can be several meV off.", "Spins are opposed in all of the Co1–Co2 pairs at 2.64 Å and in all of the Co1–Co3 pairs at 2.65 Å. The spins form (1 0 −2) layers 1.4 Å apart, two up and two down.", "This is the lowest state found from 25 collinear starts. The list's distances and energies, per Co, are from rougher runs with fewer k-points, on the structure relaxed from parallel spins. With the two compared states relaxed and with the full k-points, this state lies 57 meV per Co below parallel spins. The list leaves out further states, from −32 up."]}}